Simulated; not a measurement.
{"title": "First ligand exchange, on AlN(10-10), with one OH on each top Al and one H on each top N: Si₂Cl₆ binds at O–H and loses Cl as HCl", "sort": "first ligand exchange", "process": "Steps of this sort occur in a precursor's half-cycle of atomic layer deposition. These molecules and this surface are one of many combinations that were calculated for comparison, and need not be a working process.", "equation": "O–H* + Si₂Cl₆ → O–Si(SiCl₃)Cl₂* + HCl", "notation": "A star marks what is bound to the surface. SiCl₃ is trichlorosilyl.", "surface": "AlN(10-10), with one OH on each top Al and one H on each top N", "molecules": ["Si₂Cl₆, hexachlorodisilane (HCDS)", "HCl, hydrogen chloride"], "series": [{"series": "on several surfaces: Si₂Cl₆ binds at X–H and loses Cl as HCl", "what_changes": "the surface", "here": "AlN(10-10), with one OH on each top Al and one H on each top N"}], "method": {"slab": "The slab was cut from the bulk crystal, with 4 bilayers and the same ending on its back. That and the lowest 2 bilayers are held. The best arrangements from annealing with the learned potential PET-MAD-S were at most 0.01 eV lower in DFT. The cell has r²SCAN+rVV10's own lattice constants. For this record DFT relaxed all but the 66 held atoms of the slab's 132 (Al₄₈N₄₈H₂₄O₁₂), in a periodic cell of 10.56 by 9.95 Å at 118° (0.93 nm²) that is 30 Å high.", "dft": "Plane-wave PAW DFT in our DFT code, with a cutoff of 540 eV (around which the plane waves fade out), the Γ point alone, Gaussian smearing of 0.01 eV and a dipole correction. Each gas is one molecule in a box, at the same cutoff. Structures were converged on r²SCAN+rVV10's own forces, to 0.03 eV/Å unless a doubt says otherwise, by our optimiser, in which a learned potential only chooses the next point. Each energy is then a single point with a search for lower electronic states, magnetic ones included. The values in HSE06-D3(BJ), rev-vdW-DF2, RPBE and ωB97M-V are such single points on r²SCAN+rVV10's structures, and not those methods' own minima or saddles. RPBE has no dispersion term, so can put a state that dispersion binds, as it does a large adsorbed molecule, far too high.", "search": "Paths were searched with the potential PET-MAD (PET-MAD-S 1.6, learned from r²SCAN without spin), with D3(BJ) added. From 6 choices of reacting atoms it relaxed 212 poses with the bonds half made, tried to climb from 29 of them to saddles, and drove the bonds from 20 other starts, and found 4 paths, repeats included. The choices were of these sorts: at an OH bonded to one Al, with that group's own hydrogen; at an OH bonded to one Al, with the proton of a neighbour, an OH bonded to one Al. A second learned potential made 140 further searches for saddles and relaxed 200 poses of the adsorbed gas. The path that is given began as the second potential's proposal. 6 of the lowest paths were then tried in DFT. The record gives one that runs downhill from the gas if there is one, and otherwise the lowest, preferring those without side reactions. Each saddle has a negative curvature in DFT, and was followed down on both sides. A lower path, or another reaction altogether, may exist. Any barrier between the gas and the path's start wasn't searched for in DFT.", "zero_point_terms": "They are harmonic, from the vibrations of 14 atoms at and around the reacting bonds, with all the others held. Each is for r²SCAN+rVV10's own states, and needn't suit a method whose value is between others.", "warnings": "The optimiser's points go through the program's interface for dynamics, which can warn of a trajectory's energy whenever the search jumps to an unrelated structure. A real change of electronic state at a given structure shows against its single point, and is then listed as a doubt."}, "known_errors": ["This sort of step missed our check against measurements. Against 4 measured apparent activation energies, of silanes with silica's OH and of water with Al–CH₃, with zero-point terms added, r²SCAN+rVV10 was off by 0.27 eV on average (31% of their mean size), and too low in 2. On the same structures the error was 0.26 eV (30%) in HSE06-D3(BJ), 0.28 eV (33%) in rev-vdW-DF2, 0.48 eV (56%) in RPBE. Of 5 differences over 0.3 eV between those cases, r²SCAN+rVV10 had the right sign in 3, and was off by 0.45 eV (55%) on average. One reference was measured in supercritical CO₂, and one is our slope through two measured rates. No barrier of a metal precursor, or on a nitride, was checked. As a rough test of energies, one molecule's ligand exchanges in r²SCAN+rVV10 released this share of a whole cycle's measured heat, which includes the film's condensation: 72% for Al₂O₃.", "In 97 random steps of this kind, searched with one potential, a second search with twice the tries found a path more than 0.1 eV lower, or one with no barrier, in 16, where barriers averaged 0.9 eV. Three slower ones hadn't ended, and neither search can find a mechanism that wasn't among its routes.", "On our structures, mostly of non-metals, VASP's single points repeated 133 of r²SCAN+rVV10's barriers to 0.008 eV on average (1% of their mean size), and 159 reaction energies to 0.012 eV (1%). A finer k-mesh moved such values by under 0.01 eV on average (under 1%), and by 0.17 eV at most.", "Energies are electronic ones, extrapolated to no smearing, with no zero-point, thermal or entropy terms and no spin–orbit coupling. They hold for this slab and coverage, and the slab's size wasn't varied for this case."], "doubts": ["Some of these results are doubtful; see the notes after them."], "reacting_bonds": {"site_and_mechanism": "at an OH bonded to one Al, with the proton of a neighbour, an OH bonded to one Al", "bonds_to_form": ["H102–Cl139", "Si133–O97"], "bonds_to_break": ["O101–H102", "Si133–Cl139"], "pairs_that_the_search_drew_together": ["H98–O101"], "bonds_free_to_break_or_stay": ["O97–H98"]}, "outcome": "Three saddles were found on the path. The path's largest rise is from intermediate 2 to the products apart.", "values": [{"quantity": "barrier"}, {"quantity": "saddle's energy from the gas"}, {"quantity": "reverse barrier, out of an earlier well"}, {"quantity": "largest rise", "definition": "Each method's own largest rise from one state to a later one, between the reactants and the products, among the states that it calculated. In r²SCAN+rVV10 it's from intermediate 2 to the products apart.", "eV": {"r²SCAN+rVV10": 0.57, "HSE06-D3(BJ)": 0.55, "rev-vdW-DF2": 0.45, "RPBE": 1.17, "ωB97M-V": 0.49}, "agreement": "The slab's 4 methods with dispersion span 0.12 eV, or 21% of r²SCAN+rVV10's value.", "zero_point_term_to_add_eV": {"r²SCAN+rVV10": -0.11}}, {"quantity": "adsorption energy", "definition": "The energy of the adsorbed complex less that of the reactants apart. It's negative where the gas binds, before it reacts. Only places near the reacting sites were searched.", "eV": {"r²SCAN+rVV10": -0.67, "HSE06-D3(BJ)": -0.82, "rev-vdW-DF2": -0.52, "RPBE": 0.77, "ωB97M-V": -0.77}, "agreement": "The slab's 4 methods with dispersion agree on the sign, and span 0.30 eV, or 45% of r²SCAN+rVV10's value. RPBE, without dispersion, has the opposite sign to r²SCAN+rVV10.", "zero_point_term_to_add_eV": {"r²SCAN+rVV10": 0.02}}, {"quantity": "reaction energy", "definition": "The energy of the products apart less that of the reactants apart. It's negative where the step releases energy. The surface after was relaxed from this path's end, and may not be in its lowest form.", "eV": {"r²SCAN+rVV10": -0.83, "HSE06-D3(BJ)": -0.99, "rev-vdW-DF2": -0.7, "RPBE": 0.21, "ωB97M-V": -0.94}, "agreement": "The slab's 4 methods with dispersion agree on the sign, and span 0.29 eV, or 35% of r²SCAN+rVV10's value. RPBE, without dispersion, has the opposite sign to r²SCAN+rVV10.", "zero_point_term_to_add_eV": {"r²SCAN+rVV10": -0.1}}, {"quantity": "reaction energy to the lowest product found", "definition": "The same equation's energy, to the lowest product of a separate search over sites and conformers, which a learned potential proposed and DFT relaxed. No path to that product was calculated. This case's series take this value. Its route or site, before it relaxed: at an OH bonded to one Al, with that group's own hydrogen. In it O97 is bonded to Si133 and Al85; Si133 is bonded to O97, Cl140, Cl139 and Si135. It's the lower of the two in r²SCAN+rVV10, but in RPBE the product of the plain reaction energy lies lower.", "eV": {"r²SCAN+rVV10": -0.96, "HSE06-D3(BJ)": -1.12, "rev-vdW-DF2": -0.82, "RPBE": 0.25, "ωB97M-V": -1.09}, "agreement": "The slab's 4 methods with dispersion agree on the sign, and span 0.30 eV, or 31% of r²SCAN+rVV10's value. RPBE, without dispersion, has the opposite sign to r²SCAN+rVV10."}, {"quantity": "reaction energy before anything leaves", "definition": "The energy of the path's end less that of the reactants apart.", "eV": {"r²SCAN+rVV10": -1.02, "HSE06-D3(BJ)": -1.16, "rev-vdW-DF2": -0.81, "RPBE": 0.75, "ωB97M-V": -1.03}, "agreement": "The slab's 4 methods with dispersion agree on the sign, and span 0.35 eV, or 34% of r²SCAN+rVV10's value. RPBE, without dispersion, has the opposite sign to r²SCAN+rVV10.", "zero_point_term_to_add_eV": {"r²SCAN+rVV10": -0.05}}, {"quantity": "desorption energy of what leaves", "definition": "The energy of the products apart less that of the path's end. It includes the surface's relaxation afterwards, and no barrier to it was searched for.", "eV": {"r²SCAN+rVV10": 0.19, "HSE06-D3(BJ)": 0.16, "rev-vdW-DF2": 0.11, "RPBE": -0.54, "ωB97M-V": 0.09}, "agreement": "The slab's 4 methods with dispersion agree on the sign, and span 0.10 eV, or 53% of r²SCAN+rVV10's value. RPBE, without dispersion, has the opposite sign to r²SCAN+rVV10.", "zero_point_term_to_add_eV": {"r²SCAN+rVV10": -0.05}}], "notes": ["Where two minima follow each other on the path, the saddle between them wasn't located. They can differ in conformation or in bonding."], "states": {"about": "All of these are r²SCAN+rVV10's, unless a key names another method. An atom's number is its place in the cell, and a bonded neighbour is any atom within about 1.3 times the sum of the covalent radii, which at a saddle can be a mere contact. Energies count from the surface before the step, with any arriving gas far away. An imaginary wavenumber is from DFT's curvature along a direction that the optimiser's model gave, so its size is a lower limit. Stiff vibrations are the harmonic ones above 1300 cm⁻¹, of the atoms around the reacting bonds alone. Bader's charges are left out where their basins were doubtful, and on a slab with covalent bonds between like atoms, where their signs can mislead. Löwdin's are on another scale, and are too positive by the electrons that their orbitals miss, as their mean shows. A slab's gap and edges are those of the whole thin slab at its k-points, surface states and underside included, so they aren't the material's own. Where a molecule has no bound empty level, its LUMO is a state of its box. The dipole is the whole cell's, and is positive where its positive end is on top.", "in_order": [{"state": "the surface before the step", "is": "a minimum", "lengths_Å": {"O101–H102": 0.96, "H98–O101": 2.34, "O97–H98": 0.96}, "stiff_vibrations_per_cm": [3787, 3794], "bonded_neighbours_Å": {"O97": "H98 0.96, Al85 1.73", "H98": "O97 0.96", "O101": "H102 0.96, Al87 1.73", "H102": "O101 0.96"}, "bader_charges_e": {"O97": -1.45, "H98": 0.6, "O101": -1.45, "H102": 0.6}, "loewdin_charges_e": {"O97": -0.82, "H98": 0.41, "O101": -0.82, "H102": 0.41, "mean of all atoms": 0.03}, "gap_eV": {"r²SCAN+rVV10": 5.09, "HSE06-D3(BJ)": 5.85}, "band_edges_from_the_vacuum_eV": {"r²SCAN+rVV10": {"highest_filled": -6.92, "lowest_empty": -1.84}, "HSE06-D3(BJ)": {"highest_filled": -7.52, "lowest_empty": -1.67}}, "dipole_e_Å": 0.0}, {"state": "the arriving gas", "is": "a molecule of Si₂Cl₆", "lengths_Å": {"Si133–Cl139": 2.03}, "bonded_neighbours_Å": {"Si133": "Cl140 2.03, Cl138 2.03, Cl139 2.03, Si135 2.33", "Cl139": "Si133 2.03"}, "bader_charges_e": {"Si133": 2.27, "Cl139": -0.76}, "loewdin_charges_e": {"Si133": 0.91, "Cl139": -0.2, "mean of all atoms": 0.08}, "homo_lumo_gap_eV": {"r²SCAN+rVV10": 6.07, "HSE06-D3(BJ)": 6.81}}, {"state": "the adsorbed complex", "is": "a minimum off the path, the lowest that was found with the gas whole, which may lie at another site", "energy_eV": -0.67, "lengths_Å": {"Si133–Cl139": 2.04, "Cl137–H106": 2.47, "Si135–O99": 2.97}, "stiff_vibrations_per_cm": [3754, 3791], "bonded_neighbours_Å": {"O99": "H100 0.98, Al86 1.75", "H106": "O105 0.96", "Si133": "Cl138 2.04, Cl139 2.04, Cl140 2.04, Si135 2.38", "Si135": "Cl136 2.04, Cl134 2.04, Cl137 2.05, Si133 2.38", "Cl137": "Si135 2.05", "Cl139": "Si133 2.04"}, "bader_charges_e": {"O99": -1.46, "H106": 0.59, "Si133": 2.27, "Si135": 2.27, "Cl137": -0.76, "Cl139": -0.76, "sum over the atoms from the gas": -0.01}, "loewdin_charges_e": {"O99": -0.81, "H106": 0.39, "Si133": 0.9, "Si135": 0.9, "Cl137": -0.19, "Cl139": -0.2, "mean of all atoms": 0.04}, "gap_eV": {"r²SCAN+rVV10": 4.89, "HSE06-D3(BJ)": 5.77}, "dipole_e_Å": -0.14}, {"state": "the path's start", "is": "a minimum", "energy_eV": -0.56, "lengths_Å": {"H102–Cl139": 3.6, "Si133–O97": 3.69, "O101–H102": 0.96, "Si133–Cl139": 2.04, "H98–O101": 2.31, "O97–H98": 0.97}}, {"state": "saddle 1", "is": "a saddle", "energy_eV": -0.26, "lengths_Å": {"H102–Cl139": 3.42, "Si133–O97": 2.56, "O101–H102": 0.96, "Si133–Cl139": 2.03, "H98–O101": 1.85, "O97–H98": 0.98}, "angles_deg": {"O101–H102–Cl139": 78, "Si133–Cl139–H102": 124, "Cl139–Si133–O97": 81, "H98–O97–Si133": 97}, "imaginary_wavenumber_per_cm": 49, "stiff_vibrations_per_cm": [3491, 3788], "bonded_neighbours_Å": {"O97": "H98 0.98, Al85 1.75", "H98": "O97 0.98", "O101": "H102 0.96, Al87 1.74", "H102": "O101 0.96", "Si133": "Cl139 2.03, Cl140 2.06, Cl138 2.08, Si135 2.33", "Cl139": "Si133 2.03"}, "bader_charges_e": {"O97": -1.47, "H98": 0.62, "O101": -1.45, "H102": 0.61, "Si133": 2.37, "Cl139": -0.75}, "loewdin_charges_e": {"O97": -0.8, "H98": 0.39, "O101": -0.81, "H102": 0.42, "Si133": 0.9, "Cl139": -0.18, "mean of all atoms": 0.04}, "gap_eV": {"r²SCAN+rVV10": 5.03, "HSE06-D3(BJ)": 5.83}, "dipole_e_Å": -0.29}, {"state": "intermediate 1", "is": "a minimum", "energy_eV": -0.63, "lengths_Å": {"H102–Cl139": 2.96, "Si133–O97": 1.81, "O101–H102": 0.96, "Si133–Cl139": 2.09, "H98–O101": 1.5, "O97–H98": 1.04}}, {"state": "saddle 2", "is": "a saddle", "energy_eV": -0.45, "lengths_Å": {"H102–Cl139": 2.84, "Si133–O97": 1.75, "O101–H102": 0.96, "Si133–Cl139": 2.18, "H98–O101": 1.37, "O97–H98": 1.09}, "angles_deg": {"O101–H102–Cl139": 97, "Si133–Cl139–H102": 97, "Cl139–Si133–O97": 88, "H98–O97–Si133": 109}, "imaginary_wavenumber_per_cm": 20, "stiff_vibrations_per_cm": [1591, 1696, 3805], "bonded_neighbours_Å": {"O97": "H98 1.09, Si133 1.75, Al85 1.82", "H98": "O97 1.09", "O101": "H102 0.96, Al87 1.76", "H102": "O101 0.96", "Si133": "O97 1.75, Cl138 2.09, Cl139 2.18, Cl140 2.29, Si135 2.36", "Cl139": "Si133 2.18"}, "bader_charges_e": {"O97": -1.6, "H98": 0.65, "O101": -1.42, "H102": 0.63, "Si133": 2.34, "Cl139": -0.76}, "loewdin_charges_e": {"O97": -0.73, "H98": 0.38, "O101": -0.74, "H102": 0.43, "Si133": 0.98, "Cl139": -0.33, "mean of all atoms": 0.04}, "gap_eV": {"r²SCAN+rVV10": 4.2, "HSE06-D3(BJ)": 4.83}, "dipole_e_Å": -0.72}, {"state": "intermediate 2", "is": "a minimum", "energy_eV": -1.39, "lengths_Å": {"H102–Cl139": 3.4, "Si133–O97": 1.59, "O101–H102": 1.0, "Si133–Cl139": 3.05, "H98–O101": 1.07, "O97–H98": 3.02}, "stiff_vibrations_per_cm": [1523, 2071, 3025], "bonded_neighbours_Å": {"O97": "Si133 1.59, Al85 1.73", "H98": "O101 1.07", "O101": "H102 1.00, H98 1.07, Al87 1.82", "H102": "O101 1.00", "Si133": "O97 1.59, Cl138 2.06, Cl140 2.11, Si135 2.35", "Cl139": "none"}, "bader_charges_e": {"O97": -1.69, "H98": 0.61, "O101": -1.41, "H102": 0.67, "Si133": 2.39, "Cl139": -0.71}, "loewdin_charges_e": {"O97": -0.83, "H98": 0.34, "O101": -0.66, "H102": 0.41, "Si133": 1.07, "Cl139": -0.52, "mean of all atoms": 0.04}, "gap_eV": {"r²SCAN+rVV10": 4.45, "HSE06-D3(BJ)": 5.2}, "dipole_e_Å": -0.51}, {"state": "intermediate 3", "is": "a minimum", "energy_eV": -1.12, "lengths_Å": {"H102–Cl139": 1.82, "Si133–O97": 1.62, "O101–H102": 1.06, "Si133–Cl139": 5.16, "H98–O101": 0.98, "O97–H98": 1.88}}, {"state": "saddle 3", "is": "a saddle", "energy_eV": -1.0, "lengths_Å": {"H102–Cl139": 1.43, "Si133–O97": 1.6, "O101–H102": 1.4, "Si133–Cl139": 5.1, "H98–O101": 0.97, "O97–H98": 2.07}, "angles_deg": {"O101–H102–Cl139": 170, "Si133–Cl139–H102": 139, "Cl139–Si133–O97": 113, "H98–O97–Si133": 101}, "imaginary_wavenumber_per_cm": 118, "stiff_vibrations_per_cm": [1308, 3717], "bonded_neighbours_Å": {"O97": "Si133 1.60, Al85 1.77", "H98": "O101 0.97", "O101": "H98 0.97, Al87 1.77", "H102": "Cl139 1.43", "Si133": "O97 1.60, Cl138 2.05, Cl140 2.05, Si135 2.34", "Cl139": "H102 1.43"}, "bader_charges_e": {"O97": -1.69, "H98": 0.6, "O101": -1.38, "H102": 0.49, "Si133": 2.46, "Cl139": -0.57}, "loewdin_charges_e": {"O97": -0.83, "H98": 0.39, "O101": -0.72, "H102": 0.27, "Si133": 1.07, "Cl139": -0.34, "mean of all atoms": 0.04}, "gap_eV": {"r²SCAN+rVV10": 4.99, "HSE06-D3(BJ)": 5.83}, "dipole_e_Å": -0.36}, {"state": "the path's end", "is": "a minimum", "energy_eV": -1.02, "lengths_Å": {"H102–Cl139": 1.37, "Si133–O97": 1.6, "O101–H102": 1.53, "Si133–Cl139": 5.1, "H98–O101": 0.96, "O97–H98": 2.1}, "stiff_vibrations_per_cm": [1805, 3760], "bonded_neighbours_Å": {"O97": "Si133 1.60, Al85 1.77", "H98": "O101 0.96", "O101": "H98 0.96, Al87 1.76", "H102": "Cl139 1.37", "Si133": "O97 1.60, Cl140 2.05, Cl138 2.06, Si135 2.34", "Cl139": "H102 1.37"}, "bader_charges_e": {"O97": -1.69, "H98": 0.59, "O101": -1.39, "H102": 0.45, "Si133": 2.41, "Cl139": -0.51}, "loewdin_charges_e": {"O97": -0.83, "H98": 0.38, "O101": -0.74, "H102": 0.26, "Si133": 1.06, "Cl139": -0.3, "mean of all atoms": 0.04}, "gap_eV": {"r²SCAN+rVV10": 5.02, "HSE06-D3(BJ)": 5.9}, "dipole_e_Å": -0.29}, {"state": "the surface after the step", "is": "a minimum", "lengths_Å": {"Si133–O97": 1.58, "H98–O101": 0.97, "O97–H98": 3.95}, "stiff_vibrations_per_cm": [3725], "bonded_neighbours_Å": {"O97": "Si133 1.58, Al85 1.73", "H98": "O101 0.97", "O101": "H98 0.97, Al87 1.73", "Si133": "O97 1.58, Cl138 2.06, Cl140 2.07, Si135 2.34"}, "bader_charges_e": {"O97": -1.69, "H98": 0.6, "O101": -1.46, "Si133": 2.42}, "loewdin_charges_e": {"O97": -0.82, "H98": 0.4, "O101": -0.81, "Si133": 1.09, "mean of all atoms": 0.04}, "gap_eV": {"r²SCAN+rVV10": 5.12, "HSE06-D3(BJ)": 5.9}, "band_edges_from_the_vacuum_eV": {"r²SCAN+rVV10": {"highest_filled": -7.47, "lowest_empty": -2.36}, "HSE06-D3(BJ)": {"highest_filled": -8.09, "lowest_empty": -2.19}}, "dipole_e_Å": -0.28}, {"state": "the leaving gas", "is": "a molecule of HCl", "lengths_Å": {"H102–Cl139": 1.28}, "stiff_vibrations_per_cm": [2973], "bonded_neighbours_Å": {"H102": "Cl139 1.28", "Cl139": "H102 1.28"}, "bader_charges_e": {"H102": 0.29, "Cl139": -0.29}, "loewdin_charges_e": {"H102": 0.28, "Cl139": -0.19, "mean of all atoms": 0.05}, "homo_lumo_gap_eV": {"r²SCAN+rVV10": 7.77, "HSE06-D3(BJ)": 8.29}}]}, "structures": {"about": "Positions in Å of the reacting groups and the atoms that hold them, with the vacuum along +z. The slab is periodic in its plane, so two bonded atoms may be printed a cell apart. The minima and saddles are r²SCAN+rVV10's.", "the path's start": "Al85 -2.14 7.29 17.17; Al87 0.60 8.75 17.16; O97 -1.93 6.77 18.81; H98 -1.21 7.18 19.30; O101 0.80 8.21 18.80; H102 1.51 8.60 19.31; Si133 -0.85 4.73 21.69; Cl134 -1.42 2.54 24.47; Si135 0.05 3.26 23.26; Cl136 0.94 1.73 22.26; Cl137 1.44 4.24 24.37; Cl138 -1.67 6.36 22.58; Cl139 0.68 5.31 20.48; Cl140 -2.29 3.74 20.64", "saddle 1": "Al85 -2.11 7.31 17.19; Al87 0.62 8.76 17.14; O97 -1.64 6.94 18.84; H98 -0.77 7.32 19.06; O101 0.84 8.18 18.76; H102 1.53 8.58 19.31; Si133 -2.43 6.48 21.23; Cl134 -5.15 4.99 22.93; Si135 -3.38 5.97 23.29; Cl136 -2.17 4.74 24.38; Cl137 -3.77 7.65 24.37; Cl138 -3.94 7.70 20.49; Cl139 -0.71 7.47 21.66; Cl140 -2.17 4.58 20.48", "saddle 2": "Al85 -2.12 7.34 17.17; Al87 0.62 8.77 17.10; O97 -1.53 7.25 18.88; H98 -0.51 7.63 18.93; O101 0.76 8.08 18.71; H102 1.18 8.56 19.44; Si133 -2.19 7.17 20.50; Cl134 -3.67 5.22 23.20; Si135 -2.25 6.64 22.80; Cl136 -0.41 5.94 23.35; Cl137 -2.72 8.26 23.95; Cl138 -4.16 7.75 20.12; Cl139 -1.19 9.05 20.93; Cl140 -2.12 4.91 20.15", "saddle 3": "Al85 -2.14 7.29 17.19; Al87 0.60 8.77 17.12; O97 -1.76 6.89 18.86; H98 0.02 7.92 19.20; O101 0.78 8.40 18.84; H102 0.89 9.58 19.57; Si133 -2.03 6.27 20.32; Cl134 -0.65 5.34 23.45; Si135 -0.22 6.43 21.79; Cl136 1.37 5.58 20.82; Cl137 0.25 8.32 22.34; Cl138 -3.66 7.12 21.22; Cl139 0.88 10.89 20.14; Cl140 -2.17 4.22 20.25", "the path's end": "Al85 -2.13 7.30 17.18; Al87 0.60 8.77 17.13; O97 -1.77 6.90 18.86; H98 0.05 7.89 19.19; O101 0.82 8.34 18.82; H102 0.98 9.62 19.65; Si133 -2.00 6.29 20.32; Cl134 -0.67 5.31 23.45; Si135 -0.21 6.42 21.81; Cl136 1.38 5.56 20.84; Cl137 0.27 8.30 22.38; Cl138 -3.66 7.13 21.19; Cl139 0.95 10.87 20.20; Cl140 -2.22 4.25 20.23"}, "notes_on_the_results": {"doubts": ["Another proposed path, which might be lower, came to nothing in DFT. The path has a hump, beyond which no minimum was found.", "One of the potential's lowest adsorbed complexes reacted as DFT relaxed it, by this step or another, so there may be a way with no barrier, or a deeper well before the saddle."]}, "run_times": ["search for the step's paths with the learned potential PET-MAD and D3(BJ) (140 atoms): 6,014 s on 16 vCPUs (Intel Xeon).", "first guesses at the step's saddles with the learned potential PET-MAD and D3(BJ) (140 atoms): 352 s on 16 vCPUs (AMD EPYC).", "searches for saddles and their ends with a learned potential, and not DFT, 3 runs (140 atoms): 36 to 613 s each on one shared H100.", "turning groups about their bonds, with no energies: 5 s on 4 vCPUs (AMD EPYC).", "relaxations with a learned potential, and not DFT, 2 runs (138 to 140 atoms): 35 to 38 s each on one shared H100.", "checks of the proposed structures with the learned potential PET-MAD and D3(BJ), 2 runs (140 atoms): 28 to 224 s each on 8 vCPUs (Intel Xeon).", "r²SCAN+rVV10 relaxation in our DFT code, with the learned potential PET-MAD choosing the steps, 9 runs (132 to 140 atoms): 38 to 106 s each on 16 vCPUs (AMD EPYC, Intel Xeon).", "r²SCAN+rVV10 single point in our DFT code, with a search for lower electronic states, 17 runs (132 to 140 atoms): 42 to 149 s each on 16 vCPUs (AMD EPYC, AMD EPYC 9755, Intel Xeon).", "r²SCAN+rVV10 relaxation of a molecule in our DFT code, with the learned potential PET-MAD choosing the steps, 2 runs (2 to 8 atoms): 18 to 41 s each on 8 vCPUs (AMD EPYC, Intel Xeon).", "r²SCAN+rVV10 single point of a molecule in our DFT code, with a search for lower electronic states, 2 runs (2 to 8 atoms): 25 to 42 s each on 8 vCPUs (AMD EPYC, Intel Xeon).", "r²SCAN+rVV10 search for saddles and their ends in our DFT code, with the learned potential PET-MAD choosing the steps (140 atoms): 2,575 s on 16 vCPUs (AMD EPYC).", "search for the lowest product with the learned potential PET-MAD and D3(BJ) (140 atoms): 1,345 s on 16 vCPUs (AMD EPYC).", "rev-vdW-DF2 single point in our DFT code, with a search for lower electronic states, 2 runs (132 to 138 atoms): 63 to 120 s each on 16 vCPUs (AMD EPYC, Intel Xeon).", "RPBE single point in our DFT code, with a search for lower electronic states, 2 runs (132 to 138 atoms): 18 to 27 s each on 16 vCPUs (AMD EPYC).", "HSE06-D3(BJ) single point in our DFT code, with a search for lower electronic states (138 atoms): 14 s on one H100.", "ωB97M-V single point in our DFT code, with a search for lower electronic states (138 atoms): 27 s on one H100.", "rev-vdW-DF2 single point of a molecule in our DFT code, with a search for lower electronic states, 2 runs (2 to 8 atoms): 10 to 36 s each on 8 vCPUs (AMD EPYC, Intel Xeon).", "RPBE single point of a molecule in our DFT code, with a search for lower electronic states, 2 runs (2 to 8 atoms): 5 to 17 s each on 8 vCPUs (AMD EPYC, Intel Xeon).", "HSE06-D3(BJ) single point of a molecule in our DFT code, with a search for lower electronic states (8 atoms): 10 s on one H200.", "ωB97M-V single point of a molecule in our DFT code, with a search for lower electronic states (8 atoms): 16 s on one H200.", "HSE06-D3(BJ) single point of a molecule in our DFT code, with a search for lower electronic states (2 atoms): 29 s on 8 vCPUs (Intel Xeon).", "ωB97M-V single point of a molecule in our DFT code, with a search for lower electronic states (2 atoms): 28 s on 8 vCPUs (AMD EPYC).", "HSE06-D3(BJ) single point in our DFT code, with a search for lower electronic states (132 atoms): 15 s on one H200.", "ωB97M-V single point in our DFT code, with a search for lower electronic states (132 atoms): 26 s on one H200.", "rev-vdW-DF2 single points on 7 structures in our DFT code, with a search for lower electronic states (140 atoms): 222 s on 16 vCPUs (AMD EPYC).", "RPBE single points on 7 structures in our DFT code, with a search for lower electronic states (140 atoms): 221 s on 16 vCPUs (AMD EPYC).", "HSE06-D3(BJ) single points on 7 structures in our DFT code, with a search for lower electronic states (140 atoms): 95 s on one H100.", "ωB97M-V single points on 7 structures in our DFT code, with a search for lower electronic states (140 atoms): 183 s on one H100.", "r²SCAN+rVV10 force constants by finite differences in our DFT code, 8 runs (132 to 140 atoms): 238 to 571 s each on 16 vCPUs (AMD EPYC).", "r²SCAN+rVV10 force constants by finite differences in our DFT code, 2 runs (2 to 8 atoms): 21 to 246 s each on 8 vCPUs (AMD EPYC, Intel Xeon)."]}